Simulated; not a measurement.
{"formula": "SrGdCuTe2S", "space_group": "Cmcm", "property": "Mössbauer parameters", "of": {"nucleus": "155Gd"}, "method": {"name": "r²SCAN+rVV10", "program": "dft", "known_error": "In our tests its isomer shifts missed 17 measured ones by 0.02 mm/s on average, of a range of 0.7."}, "notes": ["The parameters are for atoms at rest. Velocities are for the γ ray of 86.5 keV. The coupling is eQVzz, for the ground level's tabulated quadrupole moment Q of +1270 mb (Stone, IAEA, INDC(NDS)-0833, 2021).", "The isomer shift is against a source in SmPd₃, from the density at the nucleus by a straight line that is fitted to the measured shifts of 17 sites. Thirteen of those sites are in closely related silicides, and none is in an oxide. In our tests on three metals, Vzz was 0.4 to 1.6 times the measured one.", "Spin–orbit coupling is left out, which can move the gradients at and beside Gd and Te. In our tests it moved some heavy elements' by next to nothing, and Bi's in Bi₂Se₃ by over half.", "The gradients are those of the magnetic state, whose order, uneven filling of the orbitals or slight distortion can give a site a gradient or an asymmetry that the structure's symmetry forbids.", "The remaining notes are on the crystal's structure and ground state.", "Without spin–orbit coupling, a narrow gap in r²SCAN+rVV10 of a compound of Sb, Te, Hg or Tl can be too wide as well as too narrow.", "With spin–orbit coupling a gap in r²SCAN+rVV10 is usually too narrow, so it needn't be nearer the real one than the gap without.", "r²SCAN+rVV10 can choose the wrong magnetic order, or give one to a crystal that really has none."], "caution": "The crystal's structure or ground state is in some doubt; see the notes after the results.", "values": {"sites": {"Gd": {"isomer_shift_mm_per_s": 0.56, "quadrupole_coupling_mm_per_s": -1.63, "Vzz_1e21_V_per_m2": -3.71, "asymmetry": 0.43, "Vzz_axis": "towards a neighbouring S"}}}, "structure": {"cell": {"a": 4.206, "b": 14.262, "c": 10.553}, "sites": [["Sr", "4c", 0, 0.2798, 0.25], ["Gd", "4a", 0, 0, 0], ["Cu", "4c", 0, 0.5218, 0.25], ["Te", "8f", 0, 0.3527, 0.5674], ["S", "4c", 0, 0.9357, 0.25]], "relaxed_in": "r²SCAN+rVV10", "starting_structure": "a calculated one from the Open Quantum Materials Database"}, "ground_state": {"method": "r²SCAN+rVV10", "program": "dft", "energy_above_hull_meV_per_atom": 27, "magnetic_order": "antiferromagnetic", "kind_of_order_is_decided_in_this_method": false}, "notes_on_the_results": {"notes": ["No hyperfine field is given, since in our tests at Eu and Gd its contact part was 3 to 8 times the whole measured field.", "The remaining notes are on the crystal's structure and ground state.", "The magnetic order is undecided, since the lowest states are too close to rank with confidence.", "The gap depends on the order: in r²SCAN+rVV10 and on the same k-points, another state, with a net moment of 7.0 μB per formula unit, has a gap that is 0.18 eV narrower."]}, "run_times": {"this_property": ["r²SCAN+rVV10 single point with electric field gradients (12 atoms, 144 k-points, spin-polarised): 2.0 min on 16 vCPUs (Intel Xeon)."]}}